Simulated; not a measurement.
{"formula": "V2Se", "space_group": "C2/m", "property": "band gap", "method": {"name": "HSE06, without phonons or spin–orbit coupling", "program": "dft", "known_error": "In our tests HSE06 left no gap in two magnets that are measured to have one of about 1 eV or more."}, "notes": ["The calculation keeps the crystal's symmetry, so it could miss a gap that needs orbitals or charges to order, or atoms to pair.", "The remaining notes are on the crystal's structure and ground state.", "r²SCAN can give a metal moments that are too large, or that the real one lacks, and can choose the wrong order.", "r²SCAN's large moments on V made several metals' volumes over 5% too large in our tests."], "values": {"band_gap_eV": 0.0}, "structure": {"cell": {"a": 13.33, "b": 3.294, "c": 8.713, "beta": 86.57}, "sites": [["V", "4i", 0.0834, 0, 0.0871], ["V", "4i", 0.2104, 0, 0.3618], ["V", "4i", 0.2618, 0, 0.883], ["V", "4i", 0.4099, 0, 0.1451], ["Se", "4i", 0.1489, 0, 0.6435], ["Se", "4i", 0.4278, 0, 0.6973]], "relaxed_in": "r²SCAN", "starting_structure": "a calculated one from the Alexandria database"}, "ground_state": {"method": "r²SCAN", "program": "dft", "energy_above_hull_meV_per_atom": 115, "band_gap_eV": 0.0, "magnetic_order": "antiferromagnetic"}, "run_times": {"this_property": ["HSE06 single point with band energies (24 atoms, 42 k-points, bands at 14 k-points, spin-polarised): 40 min on 32 vCPUs (AMD EPYC).", "PBEsol+U single point, 5 runs (24 atoms, 10 k-points, spin-polarised): 16 to 74 s each on 4 vCPUs (AMD EPYC), summing to 3.0 min.", "PBEsol+U search for the lowest filling of the orbitals (24 atoms, 10 k-points, spin-polarised, light settings): 2.2 min on 4 vCPUs (AMD EPYC).", "HSE06 single point (24 atoms, 42 k-points, spin-polarised): 21 min on 16 vCPUs (AMD EPYC).", "Together these used 27 vCPU-hours."]}}